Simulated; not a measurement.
{"series": "Guests put into the same voids of amorphous W₂C, in which only the guest changes", "guest": "Na", "host": "amorphous W₂C", "what": "One extra Na atom, put in turn into each cell's roomiest void and the roomiest that lies 4.5 Å or more from that, and the lowest way that was found out of the place in which it comes to rest. That can be the site of a host atom, which it has pushed away. These are single hops, often uphill or with neighbours moving too, and not a path across the film.", "method": "Plane-wave PAW DFT in our DFT code, in neutral cells at the host's own lattice, with a Gaussian smearing of 0.1 eV and no vibrational terms. r²SCAN relaxed the atoms to about 0.025 eV/Å, and ran climbing-image elastic bands to 0.06, at the one k-point (¼, ¼, ¼) and without the program's default test that a top has only one unstable direction. Its energies are single points with a search for lower electronic states, on a shifted 2×2×2 mesh, with a smooth cutoff centred on 510 eV, and are extrapolated to no smearing. PBEsol and RPBE have the same structures, scaled to the host's volume in that functional, with no relaxation or search of their own, so a very low barrier can come out negative. They start from r²SCAN's state, or for a foreign guest from V to Ni afresh, with a moment on it.", "search": "The learned potential PET-MAD-S 1.6 let the guest fall, up to six times, to any lower state that it found within 2 Å or behind a barrier under 0.3 eV. It then pulled it in up to 16 directions until it rested in a well 2 Å or more away, and relaxed up to six of those paths. r²SCAN ran up to four of the lowest. From r²SCAN's start, another learned potential then made bands to up to 32 points around the guest, and r²SCAN ran up to three of the lowest. Where r²SCAN met a lower start, both searches proposed again from there, for up to six rounds in all. r²SCAN's lowest band from the last start that moves the guest 1.8 Å or more is given, with any that ends in a well preferred. In 1 of the voids a like guest's result pointed to a much lower path or site, so its path, or its whole structure with this guest in its place, was tried too, with more rounds from any lower start. ", "definitions": "The solution energy is the cell's with the guest, less the host's and that of an atom of the guest's element. Where the host relaxed to a lower state once the guest was taken out, that state is the reference (host_settled_by_eV). The barrier is the path's top over its start, and the top over the element is the sum of those two. Any settling of the glass along the path counts in its top and end. An element's reference is its crystal, relaxed in each functional: body-centred cubic Na. A rate is (kT/h) exp(−barrier/kT), with that prefactor assumed, for a guest that is already at the start. It ignores the hop back, and so is no rate of diffusion. Neighbours lie within 0.45 Å of the sum of the two covalent radii. Charges and volumes are Bader's, and are null where the program warned of unstable basins at or beside the guest, and for Be, whose charges proved erratic. Moments are Hirshfeld's, and in a host that is otherwise no magnet a small one on the cell alone may be an artefact. atoms_near lists those within 3.6 Å of the guest, by their x, y and z from it in Å. band is at the one k-point, and gives each image's distance of the guest from its start in Å, and its energy in eV. Of the other bands, an unfinished one was usually stopped as too high, so its top is no saddle, and one to no well ends under 0.05 eV below its top. band's_warnings are the program's own codes. estimated_change_at_a_relaxed_volume_eV comes from the pressures and the bulk modulus, and isn't included in any value.", "lab_check": "This missed its check. It rests on three loose measurements of Cu's activation energy, with a mark of 25% on average. The last probably includes the energy of solution, and our mean top over the element is 58% under it. We found no value that we could use for amorphous Ta–N, Ta–Si–N, Ti–Si–N, W–N or a carbide. In 32 scored cases in metallic glasses the same barrier was on average 53% off, and too low in all. So these single hops' barriers and rates shouldn't be taken for those of long-range diffusion. No solution energy was checked.", "known_errors": "Sites differ, so in nitrides and carbides a case's mean solution energy has a standard error of about 0.24 eV (34% of its typical size), and its mean barrier one of 0.23 eV (18%). In other hosts those are 0.16 eV (26%) and 0.18 eV (16%). A missed path leaves a barrier too high, and a missed site leaves a solution energy too high and usually its barrier too low. A settling of the glass that no run exposed counts as binding, and leaves a solution energy too low. The later rounds of the search lowered the first round's top by over 0.1 eV in 161 of 791 voids. In 5% of hops the motion across the top is chiefly the host's, so the barrier of the guest's own step may differ. In 15 cases, a search twice as hard from another seed moved 90 solution energies by a mean of 0.24 eV (31% of their mean size): 22 down and 14 up by over 0.1 eV, and at worst by 2.0. It moved 88 barriers by a mean of 0.29 eV (22% of their mean size): 22 down and 24 up by over 0.1 eV, and at worst by 2.5. It moved those 15 cases' mean barriers by a mean of 0.16 eV (12% of their mean size). Going from the one k-point to the mesh moved 1309 barriers of voids and vacancies by a mean of 0.05 eV (5% of their mean size), and a 3×3×3 mesh then moved 16 voids' barriers by a mean of 0.02 eV (1% of their mean size). VASP's r²SCAN, on the same structures, differed from 23 barriers by a mean of 0.005 eV (0.5% of their mean size). The test of a top's order left 13 voids' barriers unchanged, 12 of them in metallic glasses. Three more, in trial cells of nitrides, gave no comparison, as the repeat found a lower start. No larger cell was tried.", "the_host": {"cells": "3 periodic cells with no surface, chosen from four or five for a low energy and no strong Bragg peak, though so small a cell can be partly ordered or demixed. Learned potentials quenched them from the melt (NEP89, under 1 GPa, at about 200 and 800 K/ps). The learned PET-MAD-S 1.6 annealed each briefly and kept whichever of 510 or more local disturbances, swaps of unlike atoms among them, lowered it, and r²SCAN relaxed it to about zero stress. Such a glass can still settle further, and a deposited film can be more porous, less pure or crystalline.", "atoms_in_a_cell": {"C": 36, "W": 72}, "in_r²SCAN_without_spin": {"density_g_cm3": 16.52, "one_cell's_rough_bulk_modulus_GPa": 310, "states_at_the_Fermi_level_per_eV_and_atom": 0.44, "mean_Bader_charges_e": {"C": -1.6, "W": 0.8}}}, "over_the_voids": {"solution_energy_eV": {"count": 6, "mean": {"r²SCAN": 2.39, "PBEsol": 2.57, "RPBE": 2.68}, "r²SCAN's_range": [1.01], "r²SCAN's_standard_error": 0.39, "methods'_agreement_beyond_0.05_eV": {"on_each_member's_sign": {"agree": 6, "disagree": 0}, "on_each_pair's_order": {"agree": 15, "disagree": 0}}}, "barrier_eV": {"count": 6, "mean": {"r²SCAN": 2.07, "PBEsol": 2.16, "RPBE": 1.95}, "r²SCAN's_range": [2.92], "r²SCAN's_standard_error": 0.32, "methods'_agreement_beyond_0.05_eV": {"on_each_member's_sign": {"agree": 6, "disagree": 0}, "on_each_pair's_order": {"agree": 13, "disagree": 0, "too_close_to_tell": 2}}}, "top_over_the_element_eV": {"count": 6, "mean": {"r²SCAN": 4.47, "PBEsol": 4.73, "RPBE": 4.63}, "r²SCAN's_range": [3.5, 5.54], "r²SCAN's_standard_error": 0.34, "methods'_agreement_beyond_0.05_eV": {"on_each_member's_sign": {"agree": 6, "disagree": 0}, "on_each_pair's_order": {"agree": 15, "disagree": 0}}}}, "voids": [{"cell": 1, "doubts": ["Some of these results are doubtful; see the notes after them."], "solution_energy_eV": {"r²SCAN": 3.0, "PBEsol": 3.07, "RPBE": 3.31}, "barrier_eV": {"r²SCAN": 2.26, "PBEsol": 2.52, "RPBE": 2.19}, "top_over_the_element_eV": {"r²SCAN": 5.26, "PBEsol": 5.59, "RPBE": 5.51}, "end_over_start_eV": {"r²SCAN": 1.95, "PBEsol": 2.15, "RPBE": 1.88}, "log10_of_the_hop's_rate_per_s": {"100 °C": {"r²SCAN": -17.7, "PBEsol": -21.2, "RPBE": -16.7, "spread": 4.5}, "400 °C": {"r²SCAN": -3.8, "PBEsol": -5.7, "RPBE": -3.3, "spread": 2.4}}, "host_settled_by_eV": {"r²SCAN": 0.64}, "in_r²SCAN": {"start's_distance_from_the_void_Å": 0.3, "at_the_start": {"neighbours": {"C": {"count": 3, "shortest_Å": 2.26, "mean_Å": 2.31}, "W": {"count": 10, "shortest_Å": 2.51, "mean_Å": 2.81}}, "charge_e": 0.73, "volume_Å³": 5.7, "moment_μB": 0.0}, "host_atoms_displaced_over_1_Å_at_the_start": {"C": 1}, "rise_in_the_cell's_pressure_on_insertion_GPa": 2.14, "estimated_change_at_a_relaxed_volume_eV": {"solution_energy": -0.05, "barrier": -0.16}, "at_the_top": {"neighbours": {"C": {"count": 5, "shortest_Å": 2.43, "mean_Å": 2.63}, "W": {"count": 10, "shortest_Å": 2.44, "mean_Å": 3.03}}, "charge_e": 0.74, "volume_Å³": 6.6, "moment_μB": 0.0, "atoms_near": "C 1.59 -1.08 -1.49; W -2.28 -0.22 0.82; W 2.14 0.90 -0.84; W 0.69 -2.46 -0.14; C -1.30 -2.15 0.58; C -1.74 1.83 0.67; C 0.66 2.28 -1.25; W 0.23 2.58 0.75; C 2.72 -0.04 0.86; C -2.19 0.16 -2.14; W -1.72 2.11 -1.43; W -2.12 -1.75 -1.39; C -1.51 -0.23 2.78; W 0.55 0.35 3.20; W -0.59 -2.19 2.58"}, "moving_most_across_the_top": "the guest", "at_the_end": {"neighbours": {"C": {"count": 4, "shortest_Å": 2.26, "mean_Å": 2.58}, "W": {"count": 11, "shortest_Å": 2.47, "mean_Å": 2.98}}, "charge_e": 0.72, "volume_Å³": 6.3, "moment_μB": 0.0}, "jump_Å": 2.48, "neighbours_left_behind": 8, "other_atoms_that_moved_over_1_Å": ["C 1.5", "W 1.0"], "band": [[0.0, 0.0], [0.1, 0.12], [0.1, 0.71], [0.1, 1.22], [0.1, 1.23], [0.2, 1.38], [0.4, 1.75], [0.8, 2.11], [1.3, 2.38], [2.0, 2.1], [2.5, 1.92]], "other_bands'_tops_eV": ["2.53 (unfinished)", "2.58 (unfinished)", "2.58 (unfinished)", "2.88 (unfinished)", "3.34 (unfinished)"], "moved_with_spin": false, "rise_in_the_cell's_pressure_from_start_to_top_GPa": 2.0}, "notes_on_the_results": {"doubts": ["The host settled by 0.6 eV around this guest, so its cell is no longer quite the one that other guests met."]}}, {"cell": 1, "doubts": ["Some of these results are doubtful; see the notes after them."], "barrier_eV": {"PBEsol": 1.12, "RPBE": 0.94}, "end_over_start_eV": {"PBEsol": -0.1, "RPBE": -0.48}, "log10_of_the_hop's_rate_per_s": {"100 °C": {"r²SCAN": -0.6, "PBEsol": -2.3, "RPBE": 0.3, "spread": 2.6}, "400 °C": {"r²SCAN": 5.7, "PBEsol": 4.8, "RPBE": 6.1, "spread": 1.3}}, "host_settled_by_eV": {"r²SCAN": 0.64}, "in_r²SCAN": {"start's_distance_from_the_void_Å": 0.8, "at_the_start": {"neighbours": {"C": {"count": 2, "shortest_Å": 2.06, "mean_Å": 2.21}, "W": {"count": 10, "shortest_Å": 2.34, "mean_Å": 2.79}}, "charge_e": 0.71, "volume_Å³": 5.7, "moment_μB": 0.0, "atoms_near": "C 1.08 -0.77 1.58; W -1.38 1.36 -1.32; C -1.27 1.80 0.87; W 0.40 -1.26 -2.23; W 0.24 1.02 2.45; W -0.79 -1.86 1.73; W 1.68 -2.09 0.02; W 0.51 2.82 0.52; W 1.25 1.91 -1.87; W 2.81 0.34 0.95; W -2.59 -1.06 -1.09; W -2.72 0.43 1.45; C 2.48 2.13 -0.03; C -1.50 -0.46 -2.88; C -2.28 -2.60 0.28; C 1.68 0.18 -3.03"}, "host_atoms_displaced_over_1_Å_at_the_start": {"C": 1}, "rise_in_the_cell's_pressure_on_insertion_GPa": 2.28, "estimated_change_at_a_relaxed_volume_eV": {"solution_energy": -0.06, "barrier": -0.06}, "at_the_top": {"neighbours": {"C": {"count": 3, "shortest_Å": 2.08, "mean_Å": 2.41}, "W": {"count": 11, "shortest_Å": 2.46, "mean_Å": 2.96}}, "charge_e": 0.72, "volume_Å³": 5.9, "moment_μB": 0.0}, "moving_most_across_the_top": "W, 2.7 Å from the guest", "at_the_end": {"neighbours": {"C": {"count": 4, "shortest_Å": 2.19, "mean_Å": 2.34}, "W": {"count": 13, "shortest_Å": 2.66, "mean_Å": 3.14}}, "charge_e": 0.78, "volume_Å³": 6.3, "moment_μB": 0.0}, "jump_Å": 2.08, "neighbours_left_behind": 4, "other_atoms_that_moved_over_1_Å": ["W 2.2"], "band": [[0.0, 0.0], [0.4, 0.28], [0.8, 0.97], [1.1, 0.81], [1.3, 0.74], [1.4, 0.74], [1.5, 0.73], [1.6, 0.43], [1.8, 0.23], [1.9, -0.26], [2.1, -0.52]], "other_bands'_tops_eV": ["2.39", "1.66 (unfinished)", "2.38 (unfinished)", "2.76 (unfinished)", "3.36 (unfinished)"], "moved_with_spin": false, "rise_in_the_cell's_pressure_from_start_to_top_GPa": 0.81}, "notes_on_the_results": {"doubts": ["The host settled by 0.6 eV around this guest, so its cell is no longer quite the one that other guests met."]}}, {"cell": 2, "took_the_site_of_a_host_atom": "W", "solution_energy_eV": {"r²SCAN": 1.01, "PBEsol": 1.34, "RPBE": 1.31}, "barrier_eV": {"r²SCAN": 2.79, "PBEsol": 2.71, "RPBE": 2.7}, "top_over_the_element_eV": {"r²SCAN": 3.8, "PBEsol": 4.05, "RPBE": 4.01}, "end_over_start_eV": {"r²SCAN": 2.51, "PBEsol": 2.29, "RPBE": 2.42}, "log10_of_the_hop's_rate_per_s": {"100 °C": {"r²SCAN": -24.8, "PBEsol": -23.7, "RPBE": -23.5, "spread": 1.3}, "400 °C": {"r²SCAN": -7.7, "PBEsol": -7.1, "RPBE": -7.0, "spread": 0.7}}, "in_r²SCAN": {"start's_distance_from_the_void_Å": 2.9, "at_the_start": {"neighbours": {"C": {"count": 5, "shortest_Å": 2.26, "mean_Å": 2.4}, "W": {"count": 12, "shortest_Å": 2.72, "mean_Å": 3.16}}, "charge_e": 0.79, "volume_Å³": 6.4, "moment_μB": 0.0, "atoms_near": "C 1.12 1.85 -0.66; C -2.24 0.71 -0.12; C 1.85 -1.24 -0.97; C 0.02 0.03 2.45; C -0.43 -0.53 -2.42; W -1.69 0.98 1.89; W 1.84 0.56 -2.03; W -1.07 -2.34 -1.13; W -0.63 -2.08 2.04; W 2.93 -0.26 0.47; W 1.25 -2.80 0.19; W -1.73 2.63 -0.68; W -2.98 -1.15 0.53; W -2.68 -0.19 -2.07; W 0.56 3.29 0.69; W 1.83 -0.76 2.99"}, "host_atoms_displaced_over_1_Å_at_the_start": {"C": 1, "W": 1}, "rise_in_the_cell's_pressure_on_insertion_GPa": 3.47, "estimated_change_at_a_relaxed_volume_eV": {"solution_energy": -0.16, "barrier": -0.03}, "at_the_top": {"neighbours": {"C": {"count": 3, "shortest_Å": 2.17, "mean_Å": 2.27}, "W": {"count": 11, "shortest_Å": 2.47, "mean_Å": 2.98}}, "charge_e": 0.74, "volume_Å³": 5.9, "moment_μB": 0.0}, "moving_most_across_the_top": "W, 2.9 Å from the guest", "at_the_end": {"neighbours": {"C": {"count": 3, "shortest_Å": 2.23, "mean_Å": 2.29}, "W": {"count": 12, "shortest_Å": 2.58, "mean_Å": 3.07}}, "charge_e": 0.75, "volume_Å³": 6.2, "moment_μB": 0.0}, "jump_Å": 2.55, "neighbours_left_behind": 8, "other_atoms_that_moved_over_1_Å": ["W 2.4"], "band": [[0.0, 0.0], [0.0, 0.2], [0.4, 0.55], [0.8, 1.7], [1.1, 2.49], [1.6, 2.58], [2.0, 2.87], [2.4, 2.72], [2.4, 2.54], [2.5, 2.49], [2.5, 2.68]], "band's_warnings": ["neb_end_point"], "other_bands'_tops_eV": ["3.53", "4.83", "5.56", "8.39 (unfinished)", "8.39 (unfinished)"], "moved_with_spin": false, "rise_in_the_cell's_pressure_from_start_to_top_GPa": 0.33}}, {"cell": 2, "barrier_eV": {"PBEsol": 2.31, "RPBE": 2.1}, "end_over_start_eV": {"PBEsol": 2.1, "RPBE": 1.78}, "log10_of_the_hop's_rate_per_s": {"100 °C": {"r²SCAN": -17.0, "PBEsol": -18.3, "RPBE": -15.5, "spread": 2.8}, "400 °C": {"r²SCAN": -3.4, "PBEsol": -4.1, "RPBE": -2.6, "spread": 1.5}}, "in_r²SCAN": {"start's_distance_from_the_void_Å": 0.9, "at_the_start": {"neighbours": {"C": {"count": 4, "shortest_Å": 2.31, "mean_Å": 2.45}, "W": {"count": 11, "shortest_Å": 2.64, "mean_Å": 2.97}}, "charge_e": 0.75, "volume_Å³": 6.2, "moment_μB": 0.0}, "host_atoms_displaced_over_1_Å_at_the_start": {"C": 4, "W": 1}, "rise_in_the_cell's_pressure_on_insertion_GPa": 2.45, "estimated_change_at_a_relaxed_volume_eV": {"solution_energy": -0.08, "barrier": -0.09}, "at_the_top": {"neighbours": {"C": {"count": 4, "shortest_Å": 2.14, "mean_Å": 2.41}, "W": {"count": 11, "shortest_Å": 2.63, "mean_Å": 3.1}}, "charge_e": 0.77, "volume_Å³": 6.4, "moment_μB": 0.0}, "moving_most_across_the_top": "W, 2.6 Å from the guest", "at_the_end": {"neighbours": {"C": {"count": 5, "shortest_Å": 2.19, "mean_Å": 2.41}, "W": {"count": 13, "shortest_Å": 2.64, "mean_Å": 3.22}}, "charge_e": 0.79, "volume_Å³": 6.4, "moment_μB": 0.0}, "jump_Å": 2.23, "neighbours_left_behind": 7, "other_atoms_that_moved_over_1_Å": ["W 2.3"], "band": [[0.0, 0.0], [0.1, 0.13], [0.4, 0.36], [0.5, 0.4], [0.6, 0.95], [0.7, 1.5], [0.9, 1.58], [1.5, 1.92], [1.7, 2.34], [2.0, 2.11], [2.2, 1.99]], "other_bands'_tops_eV": ["3.76 (unfinished)", "5.15 (unfinished)", "5.35 (unfinished)"], "moved_with_spin": false, "rise_in_the_cell's_pressure_from_start_to_top_GPa": 1.1}}, {"cell": 3, "solution_energy_eV": {"r²SCAN": 2.24, "PBEsol": 2.4, "RPBE": 2.52}, "barrier_eV": {"r²SCAN": 1.26, "PBEsol": 1.12, "RPBE": 1.02}, "top_over_the_element_eV": {"r²SCAN": 3.5, "PBEsol": 3.52, "RPBE": 3.53}, "end_over_start_eV": {"r²SCAN": 0.12, "PBEsol": 0.33, "RPBE": 0.09}, "log10_of_the_hop's_rate_per_s": {"100 °C": {"r²SCAN": -4.2, "PBEsol": -2.3, "RPBE": -0.8, "spread": 3.4}, "400 °C": {"r²SCAN": 3.7, "PBEsol": 4.7, "RPBE": 5.5, "spread": 1.8}}, "in_r²SCAN": {"start's_distance_from_the_void_Å": 0.3, "at_the_start": {"neighbours": {"C": {"count": 4, "shortest_Å": 2.14, "mean_Å": 2.35}, "W": {"count": 10, "shortest_Å": 2.62, "mean_Å": 2.92}}, "charge_e": 0.74, "volume_Å³": 5.9, "moment_μB": 0.0, "atoms_near": "C 1.28 0.59 1.60; C 0.87 0.29 -1.93; C -1.61 1.94 0.39; C -1.49 -1.50 -1.46; W -1.31 0.66 -2.17; W -2.13 0.29 1.54; W 0.47 -1.83 -1.93; W 0.16 -1.24 2.40; W 0.08 2.35 1.56; W 2.49 -1.04 0.92; W -1.52 -2.52 0.47; W 1.10 2.32 -1.70; W 2.91 -0.13 -1.65; W 2.76 1.87 0.77"}, "host_atoms_displaced_over_1_Å_at_the_start": {}, "rise_in_the_cell's_pressure_on_insertion_GPa": 2.96, "estimated_change_at_a_relaxed_volume_eV": {"solution_energy": -0.12, "barrier": -0.06}, "at_the_top": {"neighbours": {"C": {"count": 4, "shortest_Å": 2.15, "mean_Å": 2.39}, "W": {"count": 10, "shortest_Å": 2.65, "mean_Å": 2.93}}, "charge_e": 0.75, "volume_Å³": 6.1, "moment_μB": 0.0, "atoms_near": "C 0.68 -0.03 -2.04; C 1.41 0.00 1.65; C -1.74 1.62 0.32; W -2.22 -0.03 1.43; W -1.48 0.34 -2.22; W 2.31 -1.47 0.58; W 0.41 1.68 2.22; C -1.63 -1.78 -1.50; W 0.06 -1.53 2.40; W 0.34 -2.15 -1.87; W 0.87 2.05 -1.84; W 2.75 1.50 0.68; W -1.57 -2.79 0.39; W 2.72 -0.37 -1.88"}, "moving_most_across_the_top": "W, 2.8 Å from the guest", "at_the_end": {"neighbours": {"C": {"count": 3, "shortest_Å": 2.22, "mean_Å": 2.6}, "W": {"count": 11, "shortest_Å": 2.56, "mean_Å": 3.02}}, "charge_e": 0.74, "volume_Å³": 6.7, "moment_μB": 0.0}, "jump_Å": 2.96, "neighbours_left_behind": 7, "other_atoms_that_moved_over_1_Å": ["W 1.8", "C 1.3", "W 1.0"], "band": [[0.0, 0.0], [0.1, 0.95], [0.1, 0.71], [0.4, 1.33], [0.7, 1.21], [0.8, 0.64], [1.1, 0.58], [1.9, 0.66], [2.8, 0.44], [3.0, 0.28]], "other_bands'_tops_eV": ["3.24 (unfinished)"], "moved_with_spin": false, "rise_in_the_cell's_pressure_from_start_to_top_GPa": 0.63}}, {"cell": 3, "took_the_site_of_a_host_atom": "W", "solution_energy_eV": {"r²SCAN": 2.62, "PBEsol": 2.88, "RPBE": 2.83}, "barrier_eV": {"r²SCAN": 2.92, "PBEsol": 3.21, "RPBE": 2.73}, "top_over_the_element_eV": {"r²SCAN": 5.54, "PBEsol": 6.09, "RPBE": 5.57}, "end_over_start_eV": {"r²SCAN": 2.06, "PBEsol": 2.32, "RPBE": 1.95}, "log10_of_the_hop's_rate_per_s": {"100 °C": {"r²SCAN": -26.6, "PBEsol": -30.4, "RPBE": -24.0, "spread": 6.4}, "400 °C": {"r²SCAN": -8.7, "PBEsol": -10.9, "RPBE": -7.3, "spread": 3.6}}, "in_r²SCAN": {"start's_distance_from_the_void_Å": 1.7, "at_the_start": {"neighbours": {"C": {"count": 3, "shortest_Å": 2.17, "mean_Å": 2.25}, "W": {"count": 12, "shortest_Å": 2.56, "mean_Å": 2.99}}, "charge_e": 0.76, "volume_Å³": 6.0, "moment_μB": 0.0, "atoms_near": "C 0.27 1.03 -1.89; C -0.76 0.60 2.01; C -1.18 -2.00 0.27; W 1.47 -2.00 0.63; W -1.62 1.63 -1.44; W -0.51 2.58 1.15; W 2.13 0.18 -2.00; W -0.97 -1.53 2.33; W -2.37 -0.96 -1.53; W 1.26 0.34 2.70; W 1.27 2.61 -0.89; W -2.75 0.82 1.32; W -0.23 -2.80 -1.45; W -0.21 -0.65 -3.17; W 3.14 0.47 0.70; C 1.14 -1.74 2.70"}, "host_atoms_displaced_over_1_Å_at_the_start": {"C": 3, "W": 2}, "rise_in_the_cell's_pressure_on_insertion_GPa": 3.68, "estimated_change_at_a_relaxed_volume_eV": {"solution_energy": -0.19, "barrier": -0.39}, "at_the_top": {"neighbours": {"C": {"count": 3, "shortest_Å": 2.04, "mean_Å": 2.34}, "W": {"count": 8, "shortest_Å": 2.6, "mean_Å": 2.92}}, "charge_e": 0.75, "volume_Å³": 6.4, "moment_μB": 0.0, "atoms_near": "C -0.29 -1.24 1.59; C 0.81 1.92 -0.71; W -1.99 0.06 -1.67; W 0.49 0.71 -2.47; W 1.95 -0.94 1.50; C -0.56 -1.15 -2.47; W -1.15 2.52 -0.53; W 2.60 0.95 -0.65; W -2.33 -1.01 1.37; C -0.09 1.63 2.76; W -0.27 -0.40 3.35"}, "moving_most_across_the_top": "the guest", "at_the_end": {"neighbours": {"C": {"count": 3, "shortest_Å": 2.11, "mean_Å": 2.32}, "W": {"count": 10, "shortest_Å": 2.63, "mean_Å": 2.91}}, "charge_e": 0.75, "volume_Å³": 6.1, "moment_μB": 0.0}, "jump_Å": 2.8, "neighbours_left_behind": 9, "other_atoms_that_moved_over_1_Å": ["W 2.2", "W 1.5", "C 1.4"], "band": [[0.0, 0.0], [0.2, 1.2], [0.3, 1.07], [0.3, 2.24], [0.3, 1.71], [1.6, 2.97], [2.8, 1.96]], "other_bands'_tops_eV": ["5.29", "5.46", "5.55 (unfinished)", "6.89 (unfinished)"], "moved_with_spin": false, "rise_in_the_cell's_pressure_from_start_to_top_GPa": 2.79}}], "run_times": ["a search for paths on the learned potential PET-MAD-S 1.6 (109 atoms): 5,609 s on 16 vCPUs (AMD EPYC).", "r²SCAN relaxations and elastic bands in our DFT code, for a guest in a void, 18 runs (109 atoms): 24 to 133 s each on one H100.", "searches for saddles and their ends with a learned potential, and not DFT, 8 runs (109 atoms): 26 to 89 s each on one shared H100.", "a search for paths on the learned potential PET-MAD-S 1.6, 3 runs (109 atoms): 2,012 to 2,589 s each on 4 vCPUs (AMD EPYC).", "searches for lower electronic states, and single points in r²SCAN, PBEsol and RPBE, in our DFT code, 8 runs (108 to 109 atoms): 30 to 95 s each on one H100.", "r²SCAN relaxation of an element's crystal in our DFT code (1 atoms): 8 s on 8 vCPUs (AMD EPYC).", "PBEsol relaxation of an element's crystal in our DFT code (1 atoms): 6 s on 8 vCPUs (AMD EPYC).", "RPBE relaxation of an element's crystal in our DFT code (1 atoms): 7 s on 8 vCPUs (AMD EPYC).", "searches for lower electronic states, and single points in r²SCAN, PBEsol and RPBE, in our DFT code, 3 runs (108 atoms): 27 to 38 s each on one H200."]}